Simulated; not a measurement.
{"formula": "TiRhCuIn", "space_group": "F-43m", "property": "plasma frequency and Fermi velocity", "method": {"name": "r²SCAN", "program": "The DFT code and BoltzTraP2 26.3.1", "known_error": "In our tests on 28 metals, its plasma frequencies missed the measured ones by 13% in the median and were mostly too high, most of all in the magnets Fe and FeSn, at 1.7 and 2.6 times the measured."}, "notes": ["BoltzTraP2 interpolated the bands from 120 irreducible k-points. The sums over the Fermi surface are at 300 K, without spin–orbit coupling. The plasma frequency is Drude's, unscreened. All electrons are taken to have one mean free path λ, which isn't calculated. Correlations that make electrons heavier are left out."], "structure": {"cell": {"a": 6.26}, "sites": [["Ti", "4a", 0, 0, 0], ["Rh", "4c", 0.25, 0.25, 0.25], ["Cu", "4d", 0.75, 0.75, 0.75], ["In", "4b", 0.5, 0.5, 0.5]], "relaxed_in": "r²SCAN", "starting_structure": "a calculated one from the Open Quantum Materials Database"}, "values": {"plasma_frequency_eV": 3.78, "rms_fermi_velocity_1e5_m_per_s": 3.28, "resistivity_times_mean_free_path_1e-16_ohm_m2": 11.4}, "ground_state": {"method": "r²SCAN", "program": "dft", "energy_above_hull_meV_per_atom": 53, "magnetic_order": "none"}, "notes_on_the_results": {"notes": ["On their own k-mesh, these sums have 0.78 states per eV and atom at the Fermi level."]}, "run_times": {"this_property": ["r²SCAN single point with band energies, 3 runs (4 atoms, 9×9×9 k-mesh): from 7 s (bands at 56 k-points) to 20 s (bands at 320 k-points) on 4 vCPUs (AMD EPYC), summing to 35 s.", "BoltzTraP2, band interpolation and Boltzmann transport, 2 runs (4 atoms, 4 bands): 4 s (56 irreducible k-points) and 4 s (120 irreducible k-points) on 4 vCPUs (AMD EPYC).", "Together these used 2.9 vCPU-minutes."]}}